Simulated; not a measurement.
{"formula": "Ta2CS2", "space_group": "R-3m", "property": "Seebeck coefficient against doping and temperature", "of": {"carriers": "holes"}, "method": {"name": "Boltzmann equation at a constant relaxation time, on r²SCAN's bands with spin–orbit coupling and without rVV10", "program": "The DFT code and BoltzTraP2 26.3.1", "known_error": "In our tests on six undoped semimetals at 300 K, it had the wrong sign in four, and missed the measured coefficients by 9 to 177 μV/K. In later tests with the DFT code on ScAs and WSi₂, whose bands overlap by over 1 eV, it had the right signs, and missed their small coefficients by up to 7 μV/K. Our only test on a doped crystal whose bands overlap by over 0.1 eV in r²SCAN was Cu₃SbSe₄, which is really a semiconductor, and there it missed measured coefficients by up to 340 μV/K. Our checks add no k-points between the lines that a note describes, so a value can occasionally be off by several times what they show, above all where many bands cross near an edge, as in a supercell."}, "notes": ["Each mass is that of one parabolic band with as many holes and the same conductivity or Seebeck coefficient. Those are of the holes alone, and count the undoped crystal's own among them.", "The values without an axis are for grains of all orientations side by side.", "While one sign of carrier conducts, the coefficient depends on how the relaxation time changes with energy, and not on its length. The second set of values has scattering in proportion to the density of states, which in doped crystals missed measurements by more, nearly always falling short, and sometimes had the wrong sign. Among undoped semimetals it had the measured sign in CoSi, NbP, NbAs, TaAs and ScAs, but on r²SCAN's bands not in Fe₂VAl.", "Doping only moves the Fermi level in the static crystal's bands, which is crude at 10²¹ per cm³. Phonon drag and polarons are left out, and whether the crystal can be so doped or so heated isn't calculated."], "caution": "Some of these results are doubtful; see the notes after them.", "values": {"net_doping_per_cm3": [1e+18, 1e+19, 1e+20, 1e+21], "seebeck_coefficient_microvolt_per_K": {"300 K": [-11, -11, -11, -11], "600 K": [-17, -17, -18, -19], "900 K": [-21, -21, -22, -22]}, "seebeck_coefficient_with_scattering_by_density_of_states_microvolt_per_K": {"300 K": [6, 6, 7, 11], "600 K": [3, 3, 4, 10], "900 K": [1, 1, 1, 5]}, "seebeck_coefficient_by_axis_microvolt_per_K": {"a": {"300 K": [-12, -12, -12, -12], "600 K": [-19, -19, -19, -21], "900 K": [-23, -23, -23, -24]}, "c": {"300 K": [6, 6, 6, 5], "600 K": [10, 10, 10, 10], "900 K": [15, 15, 15, 15]}}, "conductivity_over_relaxation_time_1e18_per_ohm_m_s": {"300 K": [350, 350, 350, 320], "600 K": [350, 350, 340, 320], "900 K": [340, 340, 340, 320]}, "conductivity_over_relaxation_time_by_axis_1e18_per_ohm_m_s": {"a": {"300 K": [500, 500, 500, 450], "600 K": [500, 500, 490, 450], "900 K": [490, 490, 490, 450]}, "c": {"300 K": [48, 48, 48, 50], "600 K": [48, 48, 48, 50], "900 K": [48, 48, 49, 51]}}, "undoped_seebeck_coefficient_microvolt_per_K": {"300 K": -11, "600 K": -17, "900 K": -21}, "undoped_seebeck_coefficient_with_scattering_by_density_of_states_microvolt_per_K": {"300 K": 6, "600 K": 3, "900 K": 1}, "undoped_seebeck_coefficient_by_axis_microvolt_per_K": {"a": {"300 K": -12, "600 K": -19, "900 K": -23}, "c": {"300 K": 6, "600 K": 10, "900 K": 15}}, "undoped_conductivity_over_relaxation_time_1e18_per_ohm_m_s": {"300 K": 350, "600 K": 350, "900 K": 340}, "undoped_conductivity_over_relaxation_time_by_axis_1e18_per_ohm_m_s": {"a": {"300 K": 500, "600 K": 500, "900 K": 490}, "c": {"300 K": 48, "600 K": 48, "900 K": 48}}, "undoped_carriers_of_each_sign_per_cm3": {"300 K": 2e+21, "600 K": 2e+21, "900 K": 2.1e+21}, "fermi_level_below_the_valence_band_top_eV": {"300 K": [0.83, 0.83, 0.83, 0.89], "600 K": [0.83, 0.83, 0.84, 0.9], "900 K": [0.84, 0.84, 0.84, 0.9]}, "conductivity_mass_in_electron_masses": {"300 K": [0.34, 0.34, 0.35, 0.37], "600 K": [0.35, 0.35, 0.35, 0.38], "900 K": [0.36, 0.36, 0.36, 0.39]}, "seebeck_mass_in_electron_masses": {"300 K": [0.47, 0.47, 0.47, 0.48], "600 K": [0.48, 0.48, 0.48, 0.5], "900 K": [0.51, 0.51, 0.51, 0.55]}, "overlap_of_these_bands_eV": 1.24}, "structure": {"cell": {"a": 3.276, "c": 25.737}, "sites": [["Ta", "6c", 0, 0, 0.3792], ["C", "3a", 0, 0, 0], ["S", "6c", 0, 0, 0.2251]], "relaxed_in": "r²SCAN+rVV10", "starting_structure": "a calculated one from the Materials Project"}, "ground_state": {"method": "r²SCAN+rVV10", "program": "dft", "energy_above_hull_meV_per_atom": 15, "magnetic_order": "none"}, "notes_on_the_results": {"notes": ["The undoped crystal's own electrons and holes change the coefficient by 10 μV/K or more up to 10²¹ per cm³ at 300 K, up to 10²¹ at 600 K and up to 10²¹ at 900 K, and the second set's often at heavier doping and lower temperature too. Those values, of which some even have their sign reversed, hang on the overlap, and on giving electrons and holes the same relaxation time. r²SCAN can close a real gap.", "The bands have an overlap of 1.24 eV, against an overlap of 1.31 eV without spin–orbit coupling. A narrow gap or an overlap can change much with the method, and these results with it.", "Within 0.3 eV of their top, the valence bands have maxima at a point near k = (0.33, 0.34, 0.64) (12 valleys). Here k is in the reciprocal axes of the conventional cell. Valleys with a barrier of under 15 meV between them count as one. Where two bands cross, the interpolation can make the crossing look like a valley.", "The sums count the calculated bands' states within 1.2 eV of the band edges, with BoltzTraP2's limit on the Fermi function's argument (fd._FD_XMAX) set to 60. For the second set, our script finds the mean squared velocity at each energy in bins of 0.005 meV, on up to eight randomly shifted k-meshes.", "BoltzTraP2 interpolated the bands from 2,826 k-points that symmetry leaves distinct, and misses further points in and around the overlap by about 4 meV. The crystal's lattice planes lie up to 8.6 Å apart, so each k-point near a band edge was put on a line of 16 across the zone, at right angles to those planes. As a check, the sums were repeated with lines of half as many, and with a Fourier series that is smoother from one line to the next, and on a coarser mesh of the interpolated bands, each time with other random shifts. That changes the given tables of Seebeck coefficients and conductivities by 2% or less, with a coefficient's size taken as at least 86 μV/K and at most 500.", "If the real crystal has a gap, even HSE06 may leave it too narrow or closed, since the structure was relaxed without one, which can move the bonds that set it.", "The undoped values hang on the overlap, and the coefficient above all on the assumption that electrons and holes have the same relaxation time. At 300, 600 and 900 K the two sets disagree even in its sign, so the bands alone don't settle it.", "No doping that was calculated gives the coefficient the carriers' own sign, so they have no power factor.", "The remaining notes are on the crystal's structure and ground state.", "The crystal lies 15 meV per atom above another structure of this formula, one from our own calculations in space group P3m1."]}, "run_times": {"this_property": ["r²SCAN single point, 2 runs (5 atoms): 4 s (121 k-points) and 10 s (1,250 k-points) on 4 vCPUs (AMD EPYC).", "r²SCAN single point with band energies (5 atoms, 675 k-points, bands at 276 k-points): 12 s on 4 vCPUs (AMD EPYC).", "r²SCAN+SOC single point with band energies, 4 runs (5 atoms, 784 k-points): from 7 s (bands at 66 k-points) to 13 s (bands at 287 k-points) on 16 vCPUs (AMD EPYC), summing to 42 s.", "r²SCAN+SOC single point with band energies, 9 runs (5 atoms, 784 k-points): from 58 s (bands at 245 k-points) to 74 s (bands at 244 k-points) on 4 vCPUs (Intel Xeon), summing to 9.9 min.", "BoltzTraP2, band interpolation and Boltzmann transport, 3 runs (5 atoms, 8 bands): from 1.9 min (1,546 irreducible k-points) to 4.0 min (2,826 irreducible k-points) on 16 vCPUs, summing to 9.8 min.", "BoltzTraP2, band interpolation and Boltzmann transport (5 atoms, 8 bands, 2,826 irreducible k-points): 2.5 min on 4 vCPUs (AMD EPYC).", "BoltzTraP2, band interpolation and search for valleys (5 atoms, 8 bands, 632 irreducible k-points): 38 s on 4 vCPUs (Intel Xeon).", "Together these used 3.7 vCPU-hours."]}}